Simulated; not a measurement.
{"step": "Ir(cod)(Cp)* → Ir(cod)* + (Cp)*", "covered_by": "O*, 14 in the cell, or 7.7 a nm²", "abbreviations": {"cod": "1,5-cyclooctadiene, C8H12", "Cp": "cyclopentadienyl, C5H5"}, "face": "Ir(211)", "about": "Part of a network of reactions for the thermal atomic layer deposition of Ir on itself. The slab was cut from the crystal at rev-vdW-DF2's lattice (a = 3.859 Å), and is 8.5 Å thick, with its lowest 50% of atoms held. It has (111) terraces three atoms wide, between (100) steps. In rev-vdW-DF2's tests of this slab with Cl, CO and an adatom, a finer k-mesh than the energies' moved an energy of adsorption by up to 0.008 eV (0.4%), a wider cell (where the site was the same) by 0.009 eV (0.5%), and more held layers by 0.02 eV (1.2%), where the percentages are of those energies' mean size.", "method": "Plane-wave PAW DFT in our DFT code. rev-vdW-DF2 made the structures and vibrations, from starts that learned potentials proposed, and r²SCAN+rVV10, optB88-vdW and RPBE are single points on those structures. optB88-vdW is close kin to rev-vdW-DF2, so their agreement shows little. RPBE has no dispersion, so it binds large fragments too weakly, to the slab and to each other. A star marks what is adsorbed. Energies are electronic, with no zero-point energy unless they say so. PET-MAD ran with D3 dispersion. The slab is Ir120, with its lowest 60 atoms held, in a cell of 1.82 nm² by 30 Å, with a dipole correction. Its k-mesh is 2×2 shifted for structures and 2×2 shifted for energies, which are extrapolated from a Gaussian smearing of 0.2 eV. Each energy had a search for lower electronic states. rev-vdW-DF2's also tested for a magnet, and the other methods have spin only where it found one. In a bond or a structure the slab's atoms are marked (s) and the layer's (l), and z is from the slab's highest atom under the layer alone. Atoms count as bonded within 1.22 times the sum of their covalent radii plus 0.1 Å, and hollows of different stacking aren't told apart. Wavenumbers are with the slab held still, so by the reduced mass the stretch of a bond to one of its atoms is too low, by up to about half where that atom is much the lighter. The layer is held still too, so the stretch of a heavy atom's bond to one of its light atoms can be several times too low. The layer's copies are spectators, and whatever the equation names is added to them. Every structure has that same count, which stay whole on the slab but are arranged anew, and its energy is taken against the layer alone, as its own search arranged it, which needn't be the lowest way. What is added can squeeze the spectators into the rest of a small cell, which can cost more than on a wide face at this coverage. Only a metal atom that is added, bare or in a complex, may bond to spectators, and not if one of its ligands is their like. Any other bond to one counts as another species, and so as another step. Whether such a layer would form, or last at a process's temperature, isn't tested here. Each reactant and product is at its lowest found, in a cell of its own with the whole layer. But Ir(cod)(Cp)* was sought by landing the free molecule, so a lower form may lie behind a barrier. A path may pass through such a form, and the values still count from the given one.", "the_layer_alone_in_rev-vdW-DF2": {"copies_by_their_bonds": {"O to 2 Ir": 10, "O to 3 Ir": 4}}, "search": "The learned potential PET-MAD began 32 scans, tried tops in 80 further arrangements of the spectators, and refined the lowest. DFT tried 1 of its lowest paths, and a lower one may exist. Moves between sites, of the spectators too, are taken to be faster than the step.", "known_errors": ["Against 15 barriers of small molecules on Ru, Rh, Ir and NiAl, derived from measurements (three are those of functionals that match molecular beams, one of them RPBE), the mean absolute error was 0.41 eV (46% of the mean size) in rev-vdW-DF2, 0.50 (55%) in r²SCAN+rVV10, 0.35 (39%) in optB88-vdW and 0.16 (18%) in RPBE. On average rev-vdW-DF2 put the 7 from the gas 0.56 eV (77%) too low, the 5 splittings on the surface 0.29 eV (31%) too low and the 3 recombinations 0.28 eV (22%) too high. In rev-vdW-DF2, 29 differences between them of over 0.2 eV (0.87 on average) were 58% off, and 86% had the right sign. So rev-vdW-DF2 missed our pass mark (0.2 eV and 25%, with differences under 50% off and 85% right in sign). RPBE met it. Trends between faces are barely tested. No measured case had a halogen, a precursor or a large ligand, or was on Mo or a silicide.", "In all 26 whole reactions that were checked against tabulated enthalpies (of metal halides, carbonyls and RuO₄), all four methods put the way from the gaseous precursor to the film too far uphill, by a mean 1.6 to 1.9 eV a molecule (47% to 57% of the mean size). Their spread doesn't show this error, and how it's shared among the steps is unknown.", "That check is of clean faces. Among spectators only two values were checked, water's binding among O on Ru and CO's barrier to burning among O on Rh (with 0.44 of a layer, against the measured 0.5), and the mean absolute error was 0.18 eV (20% of the mean size) in rev-vdW-DF2, 0.33 (37%) in r²SCAN+rVV10, 0.18 (21%) in optB88-vdW and 0.27 (30%) in RPBE. These are too few for a pass.", "A lower arrangement may exist. A fragment that is no step's reactant has seldom had such a start.", "Of 161 random states and tops on covered faces, a search twice as long from another seed found one lower by over 0.1 eV for 29 (18%), by 1.12 eV at most, and only a higher one for 25. It found one for 1 of the 2 that had none.", "In 14 random cases with no spin in the narrower cells, VASP's r²SCAN+rVV10 gave the saddles' heights over their two ends within 0.008 eV of this program's on average (1.0% of their mean size), and 0.04 eV at worst."], "outcome": "The top is a saddle that was converged on DFT's forces, with a negative curvature along its mode. DFT relaxations from its two sides gave the structures before and after it. Those could stop at 0.05 eV/Å, so either may be a shelf and no true minimum. It's the highest point of a path of several stages, not all of which DFT followed. The reactants are still whole on both sides of this saddle, so it only changes how they're bound. A further search went on from there towards the products, and its top lies 0.00 eV lower in rev-vdW-DF2.", "top_above_the_reactants_eV": {"covered": {"rev-vdW-DF2": 0.96, "r²SCAN+rVV10": 0.93, "optB88-vdW": 0.9, "RPBE": 1.14, "range": "0.24 eV, 24% of their mean size (0.06 eV without RPBE)"}, "clean": {"rev-vdW-DF2": 0.13, "r²SCAN+rVV10": 0.16, "optB88-vdW": 0.12, "RPBE": -0.13}}, "top_above_the_free_molecule_eV": {"covered": {"rev-vdW-DF2": -1.01, "r²SCAN+rVV10": -1.42, "optB88-vdW": -1.3, "RPBE": 1.01, "range": "2.43 eV, 205% of their mean size (0.41 eV without RPBE)", "signs": "differ, but only by RPBE's"}, "clean": {"rev-vdW-DF2": -4.11, "r²SCAN+rVV10": -4.78, "optB88-vdW": -3.93, "RPBE": -0.99}}, "rise_of_the_top_from_the_clean_face_eV": {"rev-vdW-DF2": 3.11, "r²SCAN+rVV10": 3.36, "optB88-vdW": 2.63, "RPBE": 2.0, "range": "1.36 eV, 49% of their mean size (0.73 eV without RPBE)", "signs": "agree"}, "rates": {"about": "By transition-state theory, at kT/h over the highest in free energy of the top and the two sides, with no tunnelling, diffusion or count of equivalent paths. Where two fragments meet, a constant is per site, and is to be multiplied by both coverages. The adsorbate's atoms vibrate harmonically on a rigid slab, with imaginary modes and those under 50 cm⁻¹ raised to that, which understates the entropy of what is loosely bound. They leave out the layer's own vibrations and the entropy of its arrangements. The products apart have no energy here, so no rise to them is counted.", "°C": [200, 300, 400], "forward": {"rev-vdW-DF2_zero_point_change_to_the_top_eV": -0.01, "rev-vdW-DF2_prefactor_over_the_top_at_300_°C_per_s": "2.8e+12", "log10_rate_constant_per_s": {"rev-vdW-DF2": [2.3, 4.1, 5.4], "r²SCAN+rVV10": [2.7, 4.4, 5.6], "optB88-vdW": [3.0, 4.6, 5.8], "RPBE": [0.4, 2.5, 4.0], "range": [2.6, 2.1, 1.8], "range_without_RPBE": [0.7, 0.5, 0.4]}}, "from_the_gas": {"about": "Of an ideal gas that is trapped at every collision, and then either leaves or takes this step, on 15 sites a nm². It assumes a free way to where the path begins, which may be a ready hole in the layer, so the real chance may be orders of magnitude lower.", "collisions_per_site_and_s_at_10_Pa": [4200.0, 3800.0, 3500.0], "log10_chance_per_collision_if_the_way_in_is_free": {"rev-vdW-DF2": [0.0, 0.0, 0.0], "r²SCAN+rVV10": [0.0, 0.0, 0.0], "optB88-vdW": [0.0, 0.0, 0.0], "RPBE": [-17.3, -15.2, -13.7], "range": [17.3, 15.2, 13.7], "range_without_RPBE": [0.0, 0.0, 0.0]}}}, "in_rev-vdW-DF2": {"apart": {"Ir(cod)(Cp)*": "C to 1 Ir"}, "along_the_path": {"before": {"eV_against_the_top_on_the_structures_mesh": -0.5, "parting_Ir1–C22_Å": 2.31, "bonded": "C to 1 Ir; Ir to a spectator's O"}, "top": {"eV_against_the_top_on_the_structures_mesh": 0.0, "parting_Ir1–C22_Å": 2.71, "bonded": "C to 1 Ir; Ir to a spectator's O"}, "after": {"eV_against_the_top_on_the_structures_mesh": -0.39, "parting_Ir1–C22_Å": 3.31, "bonded": "C to 1 Ir; Ir to a spectator's O"}}, "at_the_top": {"bonds_to_the_slab_Å": {"C28–Ir(s)": [2.18]}, "own_bonds_Å": {"Ir1–C2": 2.13, "Ir1–C4": 2.09, "C2–C4": 1.44, "C4–C6": 1.51, "C6–C9": 1.54, "Ir1–C12": 2.15, "C9–C12": 1.52, "Ir1–C14": 2.13, "C12–C14": 1.43, "C14–C16": 1.51, "C2–C19": 1.52, "C16–C19": 1.53, "Ir1–C24": 2.4, "C22–C24": 1.46, "C24–C26": 1.39, "C26–C28": 1.49, "C22–C30": 1.38, "C28–C30": 1.47}, "bader_charge_e": 0.78, "bader_charges_e": {"Ir1": 0.68, "C2": -0.08, "C4": -0.06, "C6": 0.06, "C9": 0.05, "C12": -0.09, "C14": -0.06, "C16": 0.06, "C19": 0.06, "C22": -0.06, "C24": -0.09, "C26": -0.07, "C28": -0.15, "C30": -0.04}, "work_function_eV": {"the_layer_alone": 6.82, "with_it": 5.11}, "wavenumbers_cm-1": "127i 31 32 54 66 88 93 119 163 169 174 197 204 246 271 276 328 384 395 476 499 520 544 574 611 676 685 726 777 782 794 798 801 824 829 868 870 892 898 906 908 964 970 975 990 994 997 1007 1032 1062 1072 1078 1100 1142 1160 1170 1172 1199 1219 1233 1268 1282 1287 1319 1325 1352 1354 1361 1394 1405 1420 1430 1438 1442 1471 1472 2822 2908 2918 2957 2965 2970 2970 2994 3002 3024 3027 3035 3038 3117 3128 3137 3146", "to_the_nearest_spectators_Å": ["Ir1–O(l) 2.09", "H5–O(l) 2.38", "H27–O(l) 2.51"], "structure_Å": "Ir1 0.00 0.00 3.30; C2 -1.92 -0.84 3.69; H3 -2.29 -1.25 2.75; C4 -1.94 0.59 3.81; H5 -2.37 1.16 2.97; C6 -1.96 1.33 5.12; H7 -1.73 2.39 4.91; H8 -2.99 1.32 5.54; C9 -0.94 0.77 6.13; H10 -1.39 0.00 6.77; H11 -0.61 1.58 6.80; C12 0.28 0.20 5.42; H13 1.21 0.72 5.64; C14 0.42 -1.17 5.03; H15 1.44 -1.55 4.95; C16 -0.60 -2.27 5.24; H17 -0.31 -3.11 4.59; H18 -0.54 -2.63 6.28; C19 -2.01 -1.80 4.86; H20 -2.62 -2.67 4.57; H21 -2.52 -1.33 5.71; C22 2.70 0.11 3.38; H23 3.12 -0.25 4.31; C24 1.98 1.37 3.22; H25 1.88 2.15 3.97; C26 1.59 1.47 1.89; H27 1.03 2.29 1.46; C28 2.12 0.30 1.14; H29 1.31 -0.29 0.66; C30 2.78 -0.52 2.16; H31 3.21 -1.51 1.99; Ir(s) 3.06 0.64 -0.80; O(l) -0.73 -0.12 1.34; O(l) -1.44 2.51 1.25; O(l) 1.21 4.46 0.21"}}, "notes": ["Ir(cod)(Cp)* is bound differently on the clean face (Ir to 5 Ir; C to 1 Ir (×5)), so the two faces' values are of unlike states.", "The clean face's top is no saddle.", "The two faces' tops are bound in unlike ways, so their difference includes a change of path.", "Where a top lies below the reactants or the products, the barrier is only the rise to the higher of those."], "doubts": ["The barrier to getting through the layer from the gas has no estimate here, and may be what limits this step.", "Some of these results are doubtful; see the notes after them."], "notes_on_the_results": {"doubts": ["Ir(cod)(Cp)* on the clean face has a ring that lies on the slab, and holds its Ir by only one carbon, so it's well on the way to splitting."]}, "run_times": ["a search for a fragment's layers with the learned potential PET-MAD (158 atoms): 4,424 s on 16 vCPUs (AMD EPYC).", "anneals by molecular dynamics, and relaxations with a learned potential, and not DFT (134 atoms): 85 s on one shared H100.", "relaxations with a learned potential, and not DFT (134 atoms): 1 s on one shared H100.", "rev-vdW-DF2 relaxation of a slab in our DFT code, 4 runs (134 atoms): 183 to 268 s each on 16 vCPUs (AMD EPYC, Intel Xeon).", "rev-vdW-DF2 single point on a slab in our DFT code, with a search for lower electronic states, 4 runs (134 to 165 atoms): 190 to 1,810 s each on 16 vCPUs (AMD EPYC, Intel Xeon).", "a search for a fragment's poses with the learned potential PET-MAD (151 atoms): 768 s on 16 vCPUs (AMD EPYC).", "a search for a step's saddles with the learned potential PET-MAD, 3 runs (151 to 165 atoms): 4,579 to 7,702 s each on 16 vCPUs (AMD EPYC, Intel Xeon).", "a search for a fragment's poses among spectators with the learned potential PET-MAD (165 atoms): 1,190 s on 16 vCPUs (Intel Xeon).", "rev-vdW-DF2 search for a saddle and its ends in our DFT code, with the learned potential PET-MAD choosing the steps, 2 runs (165 atoms): 3,043 to 3,158 s each on 16 vCPUs (AMD EPYC).", "r²SCAN+rVV10 single point on a slab in our DFT code, with a search for lower electronic states, 2 runs (134 to 165 atoms): 558 to 870 s each on 16 vCPUs (Intel Xeon).", "optB88-vdW single point on a slab in our DFT code, with a search for lower electronic states, 2 runs (134 to 165 atoms): 179 to 206 s each on 16 vCPUs (AMD EPYC, Intel Xeon).", "RPBE single point on a slab in our DFT code, with a search for lower electronic states, 2 runs (134 to 165 atoms): 110 to 120 s each on 16 vCPUs (AMD EPYC, Intel Xeon).", "rev-vdW-DF2 force constants of an adsorbate by finite differences in our DFT code, 6 runs (165 atoms): 1,981 to 6,857 s each on 16 vCPUs (AMD EPYC, Intel Xeon)."]}